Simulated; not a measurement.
{"formula": "Fe4Pd4Pt", "space_group": "I4/mmm", "property": "optical response and colour of a metal", "method": {"name": "r²SCAN", "program": "dft", "known_error": "In our tests on 21 metals, its reflectance near 633 nm missed the measured one by 4 percentage points in the median, but by 19 to 28 in copper, TiN and AuAl₂, and in an earlier test by 38 in VN."}, "notes": ["The spectrum is that of independent particles, without local fields or spin–orbit coupling. The free electrons' damping isn't calculated, but taken as 0.1 eV. The transitions between bands are smeared by 0.1 eV, and their lifetimes, which would smooth peaks and dips, are left out.", "A reflectance is a flat surface's at normal incidence, and the colour is that of its mirror reflection in daylight. They and ε are means over polarisations. The film is free-standing and has that mean ε, and the sunlight is AM1.5G. The sphere is far smaller than the wavelength, and a value for a range is a mean over photon energy.", "These are the figures of the magnetic order that is given, and can change much with that order. The plasma energy and colour can be far off if the moments are false.", "The lowest plasmon is taken as the first energy at which ε₁ rises through zero with an ε₂ under 2, or under 5 if that zero is sharp.", "The remaining notes are on the crystal's structure and ground state.", "r²SCAN puts the magnetic metals Cr, Fe and Co too low in energy beside many of their compounds, so one that has been made can seem unstable, most of all where that element is among its competing phases.", "r²SCAN can give a metal moments that are too large, or that the real one lacks, and can choose the wrong order."], "structure": {"cell": {"a": 7.912, "c": 4.01}, "sites": [["Fe", "8i", 0.3375, 0, 0], ["Pd", "8h", 0.3291, 0.3291, 0], ["Pt", "2a", 0, 0, 0]], "relaxed_in": "r²SCAN", "starting_structure": "a calculated one from the Alexandria database"}, "values": {"unscreened_plasma_energy_of_free_electrons_eV": 5.69, "polarisation_of_plasmon_and_onset": "none, as they are those of the mean ε", "lowest_plasmon_eV": null, "interband_onset_eV": null, "reflectance_percent": {"450 nm": 63, "550 nm": 64, "633 nm": 63, "650 nm": 62}, "permittivity_at_633_nm": {"ε1": -5.6, "ε2": 28}, "interband_ε2": {"0.5 eV": 62, "0.75 eV": 36, "1 eV": 27, "1.25 eV": 30, "1.5 eV": 30, "2 eV": 27, "3 eV": 14, "5 eV": 5.5}, "plasmonic_quality_−ε1/ε2_at_633_nm": 0.2, "colour_CIELAB": {"L*": 84, "a*": -1, "b*": 1, "C*": 1}, "sunlight_absorbed_by_an_opaque_piece_percent": 34, "daylight_through_a_10_nm_film_percent": 17, "width_of_hyperbolic_range_eV": 0.0, "absorption_of_a_small_sphere_in_water_um2_per_um3": {"400 to 700 nm": 13, "700 to 1350 nm": 4.5}, "mean_interband_ε2_from_800_to_2500_nm": 35}, "ground_state": {"method": "r²SCAN", "program": "dft", "energy_above_hull_meV_per_atom": 65, "magnetic_order": "ferromagnetic"}, "notes_on_the_results": {"notes": ["The free electrons' plasma energy is 5.69 eV (5.6 across c and 5.8 along c). The mean ε₁ first rises through zero at 8.69 eV, but with an ε₂ of 2.5 that is too damped to count as a plasmon. With such a loss a zero counts only if its width is under a fifth of its energy, and this one's width is 8.46 eV. The mean ε has no plasmon up to 24 eV.", "The mean ε₂ of the transitions between bands is already over 1 at 0.3 eV, the lowest energy that is looked at, so no onset is given.", "At 633 nm, depending on the polarisation, it reflects 61% across c and 66% along c, a contrast of 6 points by the unrounded values.", "The absorption of a small sphere of it in water has no strong, clear peak between 0.5 and 5 eV, but rises to 97 μm² per μm³ by 5 eV. The sphere's plasmon needs ε₁ near −3.5 and a small ε₂."]}, "run_times": {"this_property": ["r²SCAN single point with independent-particle optics (9 atoms, 768 k-points, 384-point k-mesh for the optics, 171 bands, k·p interpolation between the k-points, spin-polarised): 5.7 min on 4 vCPUs (Intel Xeon)."]}}